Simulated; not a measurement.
{"series": "RhH(CO)2* + H* → Rh(CO)2* + H2*, on the clean faces of conductors", "what_changes": "the face", "about": "These values are gathered from the members' own records, and the series may have further members that aren't given here. A pair of members is compared in the methods that have both. The methods disagree on it if two put it in opposite orders, each by more than any stated margin, and it's otherwise too close to tell if one is within that margin. Signs are counted likewise. A percentage is null where the mean size is within the margin. Agreement between methods doesn't show that they're right.", "quantities": [{"quantity": "the reaction's energy, in eV", "methods_and_checks": ["Plane-wave PAW DFT. rev-vdW-DF2 made the structures and vibrations, from starts that learned potentials proposed, and r²SCAN+rVV10, optB88-vdW and RPBE are single points on those structures. optB88-vdW is close kin to rev-vdW-DF2, so their agreement shows little, and RPBE has no dispersion, so it binds large fragments too weakly. A star marks what is adsorbed. Each fragment is alone in its cell on a clean face, where a film that grows is crowded and rough. Energies are electronic, with no zero-point energy unless they say so. Against 9 binding energies of H, O and small molecules on Ru, Rh and Ir, derived from measurements, the mean absolute error was 0.33 eV (29% of the mean size) in rev-vdW-DF2, 0.49 (43%) in r²SCAN+rVV10, 0.33 (29%) in optB88-vdW and 0.29 (25%) in RPBE. In rev-vdW-DF2, all of them were too strong. RPBE's error is mostly that of NH₃ and two alkanes, which it binds too weakly or not at all. In rev-vdW-DF2, 7 differences between them of over 0.2 eV (0.61 on average) were 25% off, and 100% had the right sign. So rev-vdW-DF2 missed our pass mark (0.2 eV and 25%, with differences under 50% off and 85% right in sign). Trends between faces are barely tested. No measured case had a halogen, a precursor or a large ligand, or was on Mo or a compound. In all 26 whole reactions that were checked against tabulated enthalpies (of metal halides, carbonyls and RuO₄), all four methods put the way from the gaseous precursor to the film too far uphill, by a mean 1.6 to 1.9 eV a molecule (47% to 57% of the mean size). Their spread doesn't show this error, and how it's shared among the steps is unknown."], "members": [{"member": "Rh(111)", "note": "RhH(CO)2* has a ligand that touches its Rh only by another atom than the usual C, which is 2.62 Å away. Rh(CO)2* has a ligand that touches its Rh only by another atom than the usual C, which is 2.59 Å away.", "rev-vdW-DF2": 0.44, "r²SCAN+rVV10": 0.47, "optB88-vdW": 0.42, "RPBE": 0.4}, {"member": "RhAl(110)", "rev-vdW-DF2": 0.03, "r²SCAN+rVV10": -0.02, "optB88-vdW": 0.07, "RPBE": 0.13}]}, {"quantity": "the barrier, as the rise from the reactants to the highest of them, the top and the products, in eV"}]}